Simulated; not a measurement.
{"formula": "NiSi2P3", "space_group": "Imm2", "property": "electric field gradients and quadrupole couplings", "method": {"name": "r²SCAN", "program": "our DFT code", "known_error": "In our tests on 74 crystals, 83 quadrupole couplings of various elements lay typically 10% from the measured ones, and within 25% four times in five, though small ones can be far off."}, "notes": ["The gradients are for atoms at rest. Vzz is the tensor's principal value of largest size. A coupling is the size of eQVzz/h, for the isotope's tabulated quadrupole moment Q (Stone, IAEA, INDC(NDS)-0833, 2021). A site's number counts its element's sites in the structure's order.", "The gradient at Ni is less sure than the known error says. In our repeats of gradients over 0.3 × 10²¹ V/m² that passed our other checks, our DFT code's and VASP's sizes differed by over a quarter at 17 of 48 sites of Ni and 12 of 44 of Ir, against 4% of all others."], "caution": "Some of these results are doubtful; see the notes after them.", "values": {"sites": {"Ni": {"Vzz_1e21_V_per_m2": -6.49, "asymmetry": 0.97, "isotope": "61Ni", "quadrupole_coupling_size_MHz": 25.4, "highest_NQR_line_MHz": 14.6}, "Si": {"Vzz_1e21_V_per_m2": -1.17, "asymmetry": 0.16}, "P1": {"Vzz_1e21_V_per_m2": 3.96, "asymmetry": 0.2}, "P2": {"Vzz_1e21_V_per_m2": -5.39, "asymmetry": 0.2}}}, "structure": {"cell": {"a": 3.516, "b": 11.079, "c": 5.28}, "sites": [["Ni", "2a", 0, 0, 0], ["Si", "4d", 0, 0.3352, 0.01], ["P", "2b", 0, 0.5, 0.2595], ["P", "4d", 0, 0.1618, 0.241]], "relaxed_in": "r²SCAN", "starting_structure": "a calculated one from the Materials Project"}, "ground_state": {"method": "r²SCAN", "program": "our DFT code", "energy_above_hull_meV_per_atom": 5, "magnetic_order": "none"}, "notes_on_the_results": {"notes": ["By Löwdin's projections, Ni's d orbitals hold 8.90 electrons, and dxy + dx²−y² − (dxz + dyz)/2 − dz² is −0.18, with z along the axis of Vzz. These counts move charge from anions to cations, so they compare only between sites with like neighbours, and to about 0.03 electron. A positive imbalance makes Vzz more positive, but uneven p orbitals, which aren't counted, often outweigh it.", "At Si, P1 and P2, a coarser mesh of k-points may change the gradient by up to a quarter, or by 0.04 × 10²¹ V/m² where it is small.", "Where the asymmetry is near 1, Vzz's sign and axis say little."]}, "run_times": {"this_property": ["Our DFT code, r²SCAN single point with electric field gradients (6 atoms, 3,840 k-points): 10 s on 16 vCPUs (AMD EPYC).", "Our DFT code, r²SCAN single point with electric field gradients (6 atoms, 1,728 k-points): 23 s on 4 vCPUs (AMD EPYC).", "Our DFT code, r²SCAN single point (6 atoms, 960 k-points): 17 s on 4 vCPUs (AMD EPYC).", "Together these used 5.3 vCPU-minutes."]}}